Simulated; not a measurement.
{"formula": "La4Co2Ag5", "space_group": "P2/m", "property": "Bader charges", "method": {"name": "r²SCAN, with Bader's analysis of the density", "program": "our DFT code", "known_error": "In our tests on over 100 crystals, our DFT code's and VASP's mean charges of an element differed by 0.01 e in the median, and by about 0.3 e at most, in perchlorates, where our DFT code's match a calculation with all the electrons."}, "notes": ["Sites are numbered by element in the order of the structure's list, and are given only where an element's atoms differ by 0.05 e or more.", "A Bader charge is not an oxidation state: in a salt it's usually smaller, and in an alloy it also counts how the atoms share the space.", "Our own script averages the atoms' charges, and gives any maximum of the density on a bond between two like atoms of a non-metal or metalloid to those atoms.", "Electrons between the atoms, as in an electride, count as an atom's unless the density has a maximum there.", "The remaining notes are on the crystal's structure and ground state.", "r²SCAN puts the magnetic metals Cr, Fe and Co too low in energy beside many of their compounds, so one that has been made can seem unstable, most of all where that element is among its competing phases.", "r²SCAN can give a metal moments that are too large, or that the real one lacks, and can choose the wrong order."], "caution": "The crystal's structure or ground state is in some doubt; see the notes after the results.", "structure": {"cell": {"a": 7.448, "b": 4.067, "c": 8.718, "beta": 93.34}, "sites": [["La", "2m", 0.2668, 0, 0.592], ["La", "2m", 0.2989, 0, 0.1527], ["Co", "2n", 0.4376, 0.5, 0.3784], ["Ag", "1b", 0, 0.5, 0], ["Ag", "2n", 0.0596, 0.5, 0.3382], ["Ag", "2n", 0.3488, 0.5, 0.8712]], "relaxed_in": "r²SCAN", "starting_structure": "a calculated one from the Alexandria database"}, "values": {"mean_charges_e": {"La": 1.35, "Co": -0.84, "Ag": -0.75}, "charges_of_unlike_sites_e": {"Ag1": -0.56, "Ag2": -0.79, "Ag3": -0.8}, "mean_basin_volumes_Å3": {"La": 23.4, "Co": 18.8, "Ag": 26.5}}, "ground_state": {"method": "r²SCAN", "program": "our DFT code", "energy_above_hull_meV_per_atom": 97, "magnetic_order": "ferromagnetic", "kind_of_order_is_decided_in_this_method": false}, "notes_on_the_results": {"notes": ["The remaining notes are on the crystal's structure and ground state.", "The magnetic order is undecided, since the lowest states are too close to rank with confidence."]}, "run_times": {"this_property": ["Our DFT code, r²SCAN single point with Bader charges (11 atoms, 360 k-points, spin-polarised): 2.3 min on 16 vCPUs (Intel Xeon)."]}}